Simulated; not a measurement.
{"formula": "Bi", "space_group": "Pm-3m", "property": "plasma frequency and Fermi velocity", "method": {"name": "r²SCAN+rVV10", "program": "The DFT code and BoltzTraP2 26.3.1", "known_error": "In our tests on 28 metals, its plasma frequencies missed the measured ones by 13% in the median and were mostly too high, most of all in the magnets Fe and FeSn, at 1.7 and 2.6 times the measured."}, "notes": ["BoltzTraP2 interpolated the bands from 506 irreducible k-points. The sums over the Fermi surface are at 300 K, without spin–orbit coupling. The plasma frequency is Drude's, unscreened. All electrons are taken to have one mean free path λ, which isn't calculated. Correlations that make electrons heavier are left out.", "The remaining notes are on the crystal's structure and ground state.", "A measured crystal that otherwise matches it is reported with a distortion to a lower symmetry, which the calculated one lacks."], "structure": {"cell": {"a": 3.233}, "sites": [["Bi", "1a", 0, 0, 0]], "relaxed_in": "r²SCAN+rVV10", "starting_structure": "a calculated one from the Alexandria database"}, "values": {"plasma_frequency_eV": 11.85, "rms_fermi_velocity_1e5_m_per_s": 18.6, "resistivity_times_mean_free_path_1e-16_ohm_m2": 6.63}, "ground_state": {"method": "r²SCAN+rVV10", "program": "dft", "energy_above_hull_meV_per_atom": 53, "magnetic_order": "none"}, "notes_on_the_results": {"notes": ["On their own k-mesh, these sums have 0.52 states per eV and atom at the Fermi level.", "The remaining notes are on the crystal's structure and ground state.", "The crystal's relaxation began in space group P4/nmm with 2 atoms in the primitive cell, and ended within 0.03 Å of the higher symmetry of space group Pm-3m.", "The crystal lies 53 meV per atom above another structure of this formula, a measured one (COD 9009658) in space group R-3m."]}, "run_times": {"this_property": ["r²SCAN+rVV10 single point with band energies, 5 runs (1 atom, 1,372 k-points): from 4 s (bands at 320 k-points) to 6 s (bands at 204 k-points) on 4 vCPUs, summing to 25 s.", "BoltzTraP2, band interpolation and Boltzmann transport, 3 runs (1 atom, 3 bands): from 5 s (91 irreducible k-points) to 8 s (506 irreducible k-points) on 4 vCPUs (AMD EPYC), summing to 19 s.", "Together these used 2.9 vCPU-minutes."]}}